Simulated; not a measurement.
{"formula": "Na2TlOsBr8", "space_group": "P2/m", "property": "magnetic ordering temperature, exchange couplings and magnons", "method": {"name": "r²SCAN+rVV10 fit to collinear orders' energies, with a classical Monte Carlo", "program": "The DFT code and UppASD 6.0.2", "known_error": "On insulators in our tests, it came within a quarter of the measured ordering temperature for 8 of 17, and was mostly too high."}, "notes": ["The couplings are from the energies of collinear orders, with the relaxed crystal held. 14 runs were made, in cells of up to 24 atoms. The k-meshes have 30 to 36 points.", "The magnons are from linear spin-wave theory without anisotropy.", "The Curie–Weiss temperature is much rougher than an ordering temperature, and can have the wrong sign where couplings compete.", "A coupling's neighbours are the number of such pairs that an atom of its first site has, on average.", "With the same couplings, quantum spins S would have mean-field and Curie–Weiss temperatures (S + 1)/S times as large as these classical ones.", "The values leave out spin–orbit coupling.", "The remaining notes are on the crystal's structure and ground state.", "Without a U, the gap in r²SCAN+rVV10 of a compound with moments on an open d shell can be several times too narrow.", "The magnetic orders were compared without spin–orbit coupling, which is strong on Os, and can change which is lowest.", "r²SCAN+rVV10 can choose the wrong magnetic order, or give one to a crystal that really has none."], "caution": "Some of these results are doubtful; see the notes after them.", "structure": {"cell": {"a": 6.01, "b": 8.152, "c": 7.005, "beta": 92.14}, "sites": [["Na", "2i", 0, 0.2457, 0], ["Tl", "1c", 0, 0, 0.5], ["Os", "1f", 0, 0.5, 0.5], ["Br", "2m", 0.2754, 0, 0.1864], ["Br", "2n", 0.2369, 0.5, 0.2126], ["Br", "4o", 0.2422, 0.2808, 0.6462]], "relaxed_in": "r²SCAN+rVV10", "starting_structure": "a calculated one from the Alexandria database"}, "values": {"neel_temperature_K": 25, "mean_field_temperature_K": 36, "curie_weiss_temperature_K": -36, "model_keeps_the_order": true, "magnon_bandwidth_meV": 18, "fastest_magnon_speed_km_per_s": 13, "slowest_magnon_speed_km_per_s": 9.5, "mean_spins_with_what_they_induce_μB": {"Os": 1.0}, "chief_couplings": [{"pair": "Os–Os", "distance_Å": 6.01, "neighbours": 2, "spins": "opposed", "J_meV": -1.49}, {"pair": "Os–Os", "distance_Å": 7.0, "neighbours": 2, "spins": "opposed", "J_meV": -1.98}, {"pair": "Os–Os", "distance_Å": 8.15, "neighbours": 2, "spins": "opposed", "J_meV": -1.12}]}, "ground_state": {"method": "r²SCAN+rVV10", "program": "dft", "energy_above_hull_meV_per_atom": 48, "magnetic_order": "antiferromagnetic"}, "notes_on_the_results": {"notes": ["They are fitted to E = −Σ J e·e over pairs of unit vectors, so a positive J favours parallel spins. There are 4 couplings, out to 9.1 Å, which take in those of longer bonds. Of the couplings, 1 is too small to tell from none, and taken as none. The fit misses the energies by 0.26 meV per spin, where those energies span 9.4 meV per spin. So large a misfit could hide weak couplings that matter, so the results are rough.", "All of one atom's couplings add up to: Os +9.18 meV. In such a sum each counts as positive where it favours this order. In the model, parallel spins lie 9.2 meV per spin above this order, with the structure held.", "In the model this order is stable against every small turn, so no spiral, canting or other order lies lower."]}, "run_times": {"this_property": ["r²SCAN+rVV10 single point, 14 runs (24 atoms, spin-polarised): from 7 s (30 k-points) to 24 s (36 k-points) on 16 vCPUs, summing to 4.2 min.", "UppASD, classical Heisenberg Monte Carlo temperature scan with the model's ground state and spin waves (2 spins and 6 couplings per cell, supercells of some thousands of spins): 21 s on 16 vCPUs (AMD EPYC).", "Together these used 73 vCPU-minutes."]}}